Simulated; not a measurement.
{"formula": "Hf2Ni3Sn2", "space_group": "R3m", "property": "optical response and colour of a metal", "method": {"name": "r²SCAN", "program": "dft", "known_error": "In our tests on 21 metals, its reflectance near 633 nm missed the measured one by 4 percentage points in the median, but by 19 to 28 in copper, TiN and AuAl₂, and in an earlier test by 38 in VN."}, "notes": ["The spectrum is that of independent particles, without local fields or spin–orbit coupling. The free electrons' damping isn't calculated, but taken as 0.1 eV. The transitions between bands are smeared by 0.1 eV, and their lifetimes, which would smooth peaks and dips, are left out.", "A reflectance is a flat surface's at normal incidence, and the colour is that of its mirror reflection in daylight. They and ε are means over polarisations. The film is free-standing and has that mean ε, and the sunlight is AM1.5G. The sphere is far smaller than the wavelength, and a value for a range is a mean over photon energy. The dip is the lowest clear local minimum from 390 to 750 nm, and its place is only rough.", "The lowest plasmon is taken as the first energy at which ε₁ rises through zero with an ε₂ under 2, or under 5 if that zero is sharp. The strongest peak of energy loss can lie far higher. Over 8 eV ε₁ often grazes zero, so the plasmon can be many eV wide, and another zero could have counted. Its energy hasn't been tested against measurement."], "structure": {"cell": {"a": 4.349, "c": 21.405}, "sites": [["Hf", "3a", 0, 0, 0], ["Hf", "3a", 0, 0, 0.4946], ["Ni", "3a", 0, 0, 0.1217], ["Ni", "3a", 0, 0, 0.6227], ["Ni", "3a", 0, 0, 0.8763], ["Sn", "3a", 0, 0, 0.2491], ["Sn", "3a", 0, 0, 0.7461]], "relaxed_in": "r²SCAN", "starting_structure": "a guess, made by putting other elements into a known structure and scaling its cell"}, "values": {"unscreened_plasma_energy_of_free_electrons_eV": 2.46, "polarisation_of_plasmon_and_onset": "none, as they are those of the mean ε", "lowest_plasmon_eV": 16.68, "interband_onset_eV": null, "reflectance_percent": {"450 nm": 45, "550 nm": 46, "633 nm": 47, "650 nm": 47}, "permittivity_at_633_nm": {"ε1": 9.4, "ε2": 18}, "dip_in_reflectance": {"wavelength_nm": 390, "reflectance_percent": 39}, "interband_ε2": {"0.5 eV": 18, "0.75 eV": 29, "1 eV": 20, "1.25 eV": 14, "1.5 eV": 19, "2 eV": 17, "3 eV": 13, "5 eV": 13}, "colour_CIELAB": {"L*": 74, "a*": -1, "b*": 2, "C*": 2}, "sunlight_absorbed_by_an_opaque_piece_percent": 53, "daylight_through_a_10_nm_film_percent": 25, "width_of_hyperbolic_range_eV": 0.0, "absorption_of_a_small_sphere_in_water_um2_per_um3": {"400 to 700 nm": 11, "700 to 1350 nm": 4.3}, "mean_interband_ε2_from_800_to_2500_nm": 21}, "ground_state": {"method": "r²SCAN", "program": "dft", "energy_above_hull_meV_per_atom": 83, "magnetic_order": "none"}, "notes_on_the_results": {"notes": ["The free electrons' plasma energy is 2.46 eV (2.4 across c and 2.5 along c). The mean ε₁ first rises through zero at 0.37 eV, but with an ε₂ of 18 that is too damped to count as a plasmon. The lowest zero that is sharp, or has little loss, is the plasmon at 16.68 eV.", "Up to 8 eV, the mean ε₂ of the transitions between bands has local peaks of 32 at 0.7 eV, 20 at 1.7 eV and 18 at 4.1 eV. It is already over 1 at 0.3 eV, the lowest energy that is looked at, so no onset is given. A clear window, in which it stays under 1 just above the plasmon, is looked for only where the plasmon lies under 5 eV.", "Between 0.5 and 5 eV, a small sphere of it in water absorbs with its most prominent peak at 3.04 eV, where its cross-section for each volume is 16 μm² per μm³ and ε is 6.0 + 12i for the polarisation that absorbs most. By 5 eV that cross-section has risen further, to 41. The sphere's plasmon needs ε₁ near −3.5 and a small ε₂.", "From 4.32 eV to 4.57 eV, ε₁ is negative for one polarisation and positive for another. But to count as hyperbolic it has to be larger in size than ε₂ in both, and no such range is 0.05 eV wide. Within that stretch it comes nearest at 4.42 eV, where ε is 1.3 + 16i across c and −1.4 + 18i along c."]}, "run_times": {"this_property": ["r²SCAN single point with independent-particle optics (7 atoms, 500 k-points, 129 bands, k·p interpolation between the k-points): 1.7 min on 4 vCPUs (AMD EPYC)."]}}